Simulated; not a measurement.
{"formula": "Nb2Co2AlSb", "space_group": "I-42d", "property": "quasiparticle band gap", "method": {"name": "G₀W₀ from r²SCAN with the DFT code's correction for the incomplete basis, without phonons or spin–orbit coupling, but for the values that name the coupling", "program": "The DFT code, with the basis correction from", "known_error": "In our tests on 9 compounds of Fe, Co or Ni, G₀W₀ from r²SCAN with the basis correction and the self-energy's diagonal alone missed 9 measured band gaps by 0.3 eV on average (by 35% in the median) and by 0.4 at worst, and was too wide in 8 and too narrow in 1. Spin–orbit coupling was included in 7 of those tests."}, "notes": ["If the gap lies between d levels of Co, it is among the least sure in GW, and can change by over 0.5 eV with the functional that GW starts from.", "For the gap with spin–orbit coupling, each band edge is moved as the coupling moves it in r²SCAN.", "Coordinates of k are in the reciprocal axes of the conventional cell.", "The remaining notes are on the crystal's structure and ground state.", "r²SCAN puts the magnetic metals Cr, Fe and Co too low in energy beside many of their compounds, so one that has been made can seem unstable, most of all where that element is among its competing phases."], "caution": "Some of these results are doubtful; see the notes after them.", "values": {"band_gap_eV": 0.89, "gap_type": "direct, or nearly so", "valence_top_at": "Γ", "conduction_bottom_at": "Γ", "least_direct_gap_eV": 0.89, "numerical_error_eV": 0.25, "quasiparticle_weight_at_valence_top": 0.74, "quasiparticle_weight_at_conduction_bottom": 0.74, "gap_between_the_same_states_in_r²SCAN_eV": 0.84, "gap_between_the_same_states_with_bare_exchange_eV": 7.1, "band_gap_with_spin_orbit_eV": 0.88, "least_direct_gap_with_spin_orbit_eV": 0.88}, "structure": {"cell": {"a": 5.827, "c": 11.654}, "sites": [["Nb", "8c", 0, 0, 0.2434], ["Co", "8d", 0.2448, 0.25, 0.125], ["Al", "4a", 0, 0, 0], ["Sb", "4b", 0, 0, 0.5]], "relaxed_in": "r²SCAN", "starting_structure": "a calculated one from the Open Quantum Materials Database"}, "ground_state": {"method": "r²SCAN", "program": "dft", "energy_above_hull_meV_per_atom": 40, "band_gap_eV": 0.84, "band_gap_with_spin_orbit_eV": 0.83, "magnetic_order": "none"}, "notes_on_the_results": {"notes": ["Other k-points, in another valley or along a flat band, lie so near an edge in energy that whether the gap is direct is too close to tell. Taken at face value, the conduction band is about as high at the zone-boundary point k = (0, 0, 1) as at Γ.", "On 64 k-points, with the screening and the empty bands cut off at 100 eV, G₀W₀'s gap is an unconverged 0.88 eV between the final edge states. Extrapolating the mesh, from 32 and 64 points, changes that by 0.00 eV. The DFT code's own correction for the incomplete basis, taken from two further runs on that finer mesh, one without it and one with it and with the program's own choice of bands and screening cutoff, changes it by +0.01 eV. The numerical error is about ±0.25 eV, mostly from the basis. The basis's share of that error isn't measured for this crystal, but is taken as 40% of the correction, and at least 0.25 eV.", "The compact d levels of Co converge very slowly with the basis in GW, so where they form a band edge, the gap rests on the DFT code's correction for that basis, and may be off by a few tenths of an eV. Its accuracy isn't established for Co, where the error may be larger.", "Spin–orbit coupling changes r²SCAN's gap by under 0.02 eV.", "As is usual, this G₀W₀ takes only the self-energy's diagonal, and linearises the quasiparticle equation. The weights Z are from the runs without the basis correction.", "The DFT code gives the quasiparticle levels and their correction for the basis, and our own scripts extrapolate them in k-points and interpolate them onto a denser mesh of k-points."]}, "run_times": {"this_property": ["G₀W₀@r²SCAN quasiparticle energies with their ground state (12 atoms, 32 k-points, 527 bands, 100 eV screening cutoff): 2.5 min on 4 vCPUs (Intel Xeon).", "G₀W₀@r²SCAN quasiparticle energies with their ground state (12 atoms, 4×4×4 k-mesh, 527 bands, 100 eV screening cutoff): 65 s on 16 vCPUs (Intel Xeon).", "r²SCAN single point with band energies, 2 runs (12 atoms, 147 k-points): 27 s (bands at 1 k-point) and 30 s (bands at 10 k-points) on 4 vCPUs (Intel Xeon).", "G₀W₀@r²SCAN quasiparticle energies without the basis correction, with their ground state (12 atoms, 4×4×4 k-mesh, 527 bands, 100 eV screening cutoff): 1.9 min on 16 vCPUs (Intel Xeon).", "G₀W₀@r²SCAN quasiparticle energies with the basis correction, with their ground state (12 atoms, 4×4×4 k-mesh, 365 bands, 100 eV screening cutoff): 2.3 min on 16 vCPUs (Intel Xeon).", "r²SCAN+SOC single point with band energies (12 atoms, 75 k-points, with a search for the band edges over many further k-points): 12 s on 16 vCPUs (AMD EPYC).", "Together these used 1.7 vCPU-hours."]}}